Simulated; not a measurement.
{"formula": "Sr2AmVO6", "space_group": "Fm-3m", "property": "plasma frequency and Fermi velocity", "method": {"name": "r²SCAN", "program": "The DFT code and BoltzTraP2 26.3.1", "known_error": "In our tests on 28 metals, its plasma frequencies missed the measured ones by 13% in the median and were mostly too high, most of all in the magnets Fe and FeSn, at 1.7 and 2.6 times the measured."}, "notes": ["BoltzTraP2 interpolated the bands from 349 irreducible k-points. The sums over the Fermi surface are at 300 K, without spin–orbit coupling, averaged over magnetic domains. The plasma frequency is Drude's, unscreened. All electrons are taken to have one mean free path λ, which isn't calculated. Correlations that make electrons heavier are left out.", "In reality an actinide's 5f bands are much changed by spin–orbit coupling and by correlation, which are left out, so these figures are only a rough guide wherever those bands reach the Fermi level.", "These are the figures of the magnetic order that is given, and can change much with that order.", "The remaining notes are on the crystal's structure and ground state.", "Nearly all the compounds of Am from which the hull is built are copies of like elements' compounds, so a missing competing phase is likelier than usual.", "A partly filled 5f shell has several states in r²SCAN, and a calculation can end in one that is up to 0.1 eV per atom above the lowest, with another gap and another ranking of the magnetic orders. In our tests against measurement, r²SCAN bound trivalent americium too weakly, by about 0.8 eV for each Am atom, and tetravalent by 0.4. So it can make americium divalent where it really isn't.", "The ground state's moments on americium are the spins alone, without the orbital moments that spin–orbit coupling brings. In trivalent americium, the usual kind, the orbital moment cancels the spin, so americium may really have no moment.", "r²SCAN puts the filled 5f levels of americium too high and the empty ones too low, which can close a gap, and then makes its magnetic order unreliable.", "Without a U, r²SCAN can turn an insulating oxide or halide with moments into a metal.", "r²SCAN can give a metal moments that are too large, or that the real one lacks, and can choose the wrong order."], "caution": "Some of these results are doubtful; see the notes after them.", "structure": {"cell": {"a": 8.197}, "sites": [["Sr", "8c", 0.25, 0.25, 0.25], ["Am", "4a", 0, 0, 0], ["V", "4b", 0.5, 0.5, 0.5], ["O", "24e", 0.2687, 0, 0]], "relaxed_in": "r²SCAN", "starting_structure": "a guess, made by putting other elements into another crystal's structure, with its cell estimated from like compounds, by learned potentials and a fit to DFT's volumes"}, "values": {"plasma_frequency_eV": 1.19, "rms_fermi_velocity_1e5_m_per_s": 1.96, "resistivity_times_mean_free_path_1e-16_ohm_m2": 70.3, "spin_polarisation_of_current_percent": 100}, "ground_state": {"method": "r²SCAN", "program": "dft", "energy_above_hull_meV_per_atom": 175, "magnetic_order": "ferromagnetic"}, "notes_on_the_results": {"notes": ["The mean plasma frequency is 1.19 eV for the majority spin and 0.00 eV for the minority spin, which add in squares. In these sums the two spins have 0.20 and 0.00 states per eV and atom. With one relaxation time, the current's spin polarisation is 100%, in favour of the majority spin.", "In this method it has few carriers, whose number rests on a slight overlap of the bands, so these figures are only rough.", "The remaining notes are on the crystal's structure and ground state.", "A distortion to a lower symmetry strains the crystal by up to 1.1% and shifts atoms by up to 0.01 Å, which is averaged out in the structure that is given."]}, "run_times": {"this_property": ["r²SCAN single point with band energies, 5 runs (10 atoms, 9×9×9 k-mesh, spin-polarised): from 19 s (bands at 59 k-points) to 69 s (bands at 320 k-points) on 16 vCPUs, summing to 3.4 min.", "BoltzTraP2, band interpolation and Boltzmann transport, 3 runs (10 atoms): from 5 s (5 bands, 59 irreducible k-points) to 6 s (5 bands, 349 irreducible k-points) on 4 vCPUs (AMD EPYC), summing to 16 s.", "Together these used 56 vCPU-minutes."]}}